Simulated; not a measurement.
{"formula": "MoO3", "space_group": "Cmcm", "property": "orbital make-up of the electronic states", "method": {"name": "r²SCAN+rVV10, with Löwdin's projections of the states", "program": "our DFT code", "known_error": "In our tests on 61 crystals, our DFT code and VASP agreed within 0.05 eV on a centre and 1 point on a share nine times in ten, but another choice of orbitals often changes a share by 10 to 60% of itself, and typically moves a centre by 0.1 eV, or by 0.3 for an early metal's d and 0.7 for a metal's p."}, "notes": ["Our DFT code projects the states on free atoms' orbitals, made orthogonal by Löwdin's method, and our own script averages over energy, so counts and shares are approximate.", "A shell's centre is the mean energy of the middle 80% of its filled states, over all its element's atoms, and its marks are the means around their 10% and 90% points. Its count includes its share of the bonds, so a formally empty shell has one too.", "What a shell has below the lowest energy that is counted, as in the 2s bands of N, O and F, is left out, so its count can be short.", "Energies are from the valence-band top, and states are counted down to −12 eV. A shell may have gaps between its marks, so its centre is a mean and needn't be a level. Weight in a distant band can pull a mark far out, and the centre too.", "The shares of the highest filled and the lowest empty state are means over any states that are degenerate with them. Those within 0.3 eV can differ, since a flatter band nearby can outweigh that state.", "The rest of the states lies in shells that aren't named, such as most elements' outer s, or in no orbital, as between the atoms. Most metals' empty p shells aren't projected on, so their neighbours' counts and shares take in part of that weight."], "caution": "The crystal's structure or ground state is in some doubt; see the notes after the results.", "structure": {"cell": {"a": 3.744, "b": 14.083, "c": 3.725}, "sites": [["Mo", "4c", 0, 0.1058, 0.25], ["O", "4c", 0, 0.2239, 0.25], ["O", "4c", 0, 0.5847, 0.25], ["O", "4c", 0, 0.931, 0.25]], "relaxed_in": "r²SCAN+rVV10", "starting_structure": "a calculated one from the Materials Project"}, "values": {"filled_shells": {"Mo 4d": {"electrons_per_atom": 3.3, "centre_eV": -4.65, "lower_mark_eV": -6.3, "upper_mark_eV": -2.7}, "O 2p": {"electrons_per_atom": 4.7, "centre_eV": -2.96, "lower_mark_eV": -5.7, "upper_mark_eV": -1.0}}, "shares_within_0.3_eV_of_the_valence_band_top_percent": {"O 2p": 99, "the rest": 1}, "shares_within_0.3_eV_of_the_conduction_band_bottom_percent": {"Mo 4d": 92, "O 2p": 7}, "shares_of_the_highest_filled_state_percent": {"O 2p": 99}, "shares_of_the_lowest_empty_state_percent": {"Mo 4d": 100}}, "ground_state": {"method": "r²SCAN+rVV10", "program": "our DFT code", "energy_above_hull_meV_per_atom": 47, "magnetic_order": "none"}, "notes_on_the_results": {"notes": ["The remaining notes are on the crystal's structure and ground state.", "The crystal lies 47 meV per atom above another structure of this formula, in space group P2_1/c.", "In r²SCAN+rVV10, a gap as narrow as this crystal's is often half the real one, or less."]}, "run_times": {"this_property": ["Our DFT code, r²SCAN+rVV10 single point with density of states (8 atoms, 8×8×8 k-mesh, 15×15×15 k-mesh for the density of states): 10 s on 16 vCPUs (AMD EPYC)."]}}